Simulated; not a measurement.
{"formula": "SiO2", "space_group": "P3_221", "property": "a dopant's or impurity's charge states, levels and formation energy", "of": {"defect": "Cd on Si's site"}, "series": ["Guests on Si's site in SiO2 (P3_221)", "Cd on Si's site in different crystals"], "results": {"r²SCAN": {"method": {"name": "r²SCAN supercell at one k-point, searched from several starting structures in PBEsol, with more supplied afterwards, corrected for its size, and set against HSE06's band edges, with the energies of the states that are stable or nearly so from a larger supercell of 162 atoms", "program": "VASP 6.6.1 for the supercells and the alignment of the band edges, and our DFT code for the host's permittivities, gap in HSE06 and competing phases, with our own scripts for the search, the relaxations and the size correction", "known_error": "As it's run here, against 16 measured levels of s and p elements on a site (12 in Si or Ge), this method was 0.09 eV off on average, or 7% of the gap (34% at worst), where guessing mid-gap is 31% off. That passed our mark. It gave no value for 2 more. The tests of the method as it's run here weren't blind: the calculation, and our rules for which values count, were refined after results on those cases had been seen, though nothing was fitted to them. Localised holes have come out as much as 0.8 eV too deep, which for Zn in Ga₂O₃ was 108% of the measured depth. Formation energies were checked only for 8 interstitial 3d metals in Si, and were 0.43 eV (16%) from measured ones on average, and mostly too low.", "formation_energies": "They are VASP's, all lowered by 0.21 eV, which is our DFT code's difference from it on single points at a charge of −2, each with its own elements. That is because VASP's PAW files here are lighter."}, "values": {"host_band_gap_in_HSE06_eV": 7.79, "stable_charges": [0, -1, -2], "further_charges_may_be_stable": true, "transition_levels": [{"charges": "0/-1", "above_valence_band_eV": null, "below_conduction_band_eV": null}, {"charges": "-1/-2", "rests_on": "the carrier's orbital in the distorted cell without it, which avoids self-interaction", "above_valence_band_eV": 4.29, "below_conduction_band_eV": 3.5, "kind": "hole localised at the defect"}], "formation_energy_with_fermi_level_at_valence_band_top_eV": {"0": null, "-1": 7.49, "-2": 11.78}, "formation_energy_with_fermi_level_in_mid_gap_eV": 3.6, "growth_for_these_energies": {"favours_the_defect": "most", "chemical_potentials_from_elements_at_0_K_eV": {"Cd": -1.67, "Si": -6.86}, "in_equilibrium_with": ["O₂ gas at 1000 K and 1 bar", "solid CdSiO₃ from the Materials Project"]}, "unpaired_electrons": {"0": null, "-1": 1, "-2": 0}, "capture_of_a_carrier": {"charge_before": -1, "captures": "electron", "zero_phonon_line_eV": 3.5, "relaxation_energy_eV": 1.52, "mean_phonon_energy_meV": 81, "huang_rhys_factor": null, "classical_barrier_to_nonradiative_capture_eV": 0.65, "emission_peak_if_radiative_eV": 1.99, "emission_width_at_300_K_eV": 0.86}}, "bader_charges": {"method": "Bader's partition of r²SCAN's density in our DFT code, on VASP's structures and spins, in units of e. They are usually much smaller than formal charges.", "by_the_cell's_charge": {"+3": {"guest": 1.4, "atom_that_it_replaces": 3.37, "nearest_neighbours": [{"element": "O", "count": 4, "mean_charge": -1.3, "in_the_perfect_crystal": -1.68}]}, "+2": {"guest": 1.35, "atom_that_it_replaces": 3.37, "nearest_neighbours": [{"element": "O", "count": 4, "mean_charge": -1.42, "in_the_perfect_crystal": -1.68}]}, "0": {"guest": 1.45, "atom_that_it_replaces": 3.37, "nearest_neighbours": [{"element": "O", "count": 4, "mean_charge": -1.23, "in_the_perfect_crystal": -1.68}]}, "−2": {"guest": 1.33, "atom_that_it_replaces": 3.37, "nearest_neighbours": [{"element": "O", "count": 4, "mean_charge": -1.56, "in_the_perfect_crystal": -1.68}]}}}, "second_code": {"method": "Our DFT code repeated the stable states in r²SCAN as single points on VASP's structures and spins, with its own PAW files and its own energies of the elements. It then searched each for a lower electronic state, with the spin free and the atoms held. The structures, the band edges, any change in a larger supercell and any hydrogen-like estimate are taken from the first calculation, so those aren't checked. For a localised carrier only the closed shell at its structure was repeated, since its energy is taken from that.", "levels_above_valence_band": {"(−1/−2)": {"VASP_eV": 4.29, "dft_eV": 4.25, "difference_as_percent_of_the_gap": -0.5}}, "formation_energy_from_the_elements_in_mid_gap": {"VASP_eV": 9.0, "dft_eV": 8.79, "difference_as_percent": -2.4}, "search_by_charge": {"+3": "It found no state more than 0.05 eV lower.", "+2": "It found no state more than 0.05 eV lower.", "0": "It found no state more than 0.05 eV lower.", "−2": "It found no state more than 0.05 eV lower."}}}, "HSE06": {"method": {"name": "HSE06 supercell at one k-point, with the atoms relaxed from where r²SCAN left them after a search in PBEsol, and also from where the other hybrid did, and from the structures that were supplied afterwards, and corrected for its size, with r²SCAN's changes of energy in a larger supercell of 162 atoms", "program": "Our DFT code, after the semilocal runs in VASP 6.6.1, with our own scripts for the search, the relaxations and the size correction", "known_error": "As it's run here, against 18 measured levels of s and p elements on a site (13 in Si or Ge), this method was 0.08 eV off on average, or 9% of the gap (36% at worst), and mostly too high, where guessing mid-gap is 32% off. That passed our mark. The tests of the method as it's run here weren't blind: the calculation, and our rules for which values count, were refined after results on those cases had been seen, though nothing was fitted to them. It usually binds a localised hole less deeply than the study in r²SCAN does."}, "values": {"host_band_gap_eV": 7.82, "stable_charges": null, "transition_levels": [{"charges": "+2/+1", "above_valence_band_eV": null, "below_conduction_band_eV": null}, {"charges": "+1/0", "above_valence_band_eV": null, "below_conduction_band_eV": null}, {"charges": "0/-1", "above_valence_band_eV": null, "below_conduction_band_eV": null}, {"charges": "-1/-2", "above_valence_band_eV": 3.23, "below_conduction_band_eV": 4.6}], "capture_of_a_carrier": {"charge_before": -1, "captures": "electron", "zero_phonon_line_eV": 4.6, "relaxation_energy_eV": 0.93, "mean_phonon_energy_meV": 98, "huang_rhys_factor": null, "classical_barrier_to_nonradiative_capture_eV": 3.62, "emission_peak_if_radiative_eV": 3.67, "emission_width_at_300_K_eV": 0.73}}}, "DD-RSH-CAM": {"method": {"name": "DD-RSH-CAM supercell at one k-point, with the atoms relaxed from where r²SCAN left them after a search in PBEsol, and also from where the other hybrid did, and from its own state with a further hole, and from the structures that were supplied afterwards, and corrected for its size, with r²SCAN's changes of energy in a larger supercell of 162 atoms", "program": "Our DFT code, after the semilocal runs in VASP 6.6.1, with our own scripts for the search, the relaxations and the size correction", "known_error": "As it's run here, against 16 measured levels of s and p elements on a site (13 in Si or Ge), this method was 0.10 eV off on average, or 10% of the gap (42% at worst), and mostly too high, where guessing mid-gap is 31% off. That passed our mark. It gave no value for 2 more. The tests of the method as it's run here weren't blind: the calculation, and our rules for which values count, were refined after results on those cases had been seen, though nothing was fitted to them. Localised holes have come out over 1 eV too deep, which for Li in MgO is over 150% of the measured depth."}, "values": {"host_band_gap_eV": 10.96, "stable_charges": null, "transition_levels": [{"charges": "+2/+1", "above_valence_band_eV": null, "below_conduction_band_eV": null}, {"charges": "+1/0", "above_valence_band_eV": null, "below_conduction_band_eV": null}, {"charges": "0/-1", "above_valence_band_eV": null, "below_conduction_band_eV": null}, {"charges": "-1/-2", "above_valence_band_eV": 5.57, "below_conduction_band_eV": 5.39}, {"charges": "-2/-4", "above_valence_band_eV": 10.79, "below_conduction_band_eV": 0.17}], "capture_of_a_carrier": {"charge_before": -1, "captures": "electron", "zero_phonon_line_eV": 5.39, "relaxation_energy_eV": 1.82, "mean_phonon_energy_meV": 87, "huang_rhys_factor": null, "classical_barrier_to_nonradiative_capture_eV": 1.75, "emission_peak_if_radiative_eV": 3.57, "emission_width_at_300_K_eV": 0.97}}}}, "agreement": "This defect has no settled list of stable charges in HSE06 or DD-RSH-CAM, so the functionals aren't compared on those, or on whether it has donor or acceptor levels. The one level that can be compared is (−1/−2): r²SCAN, HSE06 and DD-RSH-CAM put it 55%, 41% and 51% of the way up their gaps, and differ by 14% of the gap. Levels that aren't settled in r²SCAN, HSE06 and DD-RSH-CAM are left out of this comparison, and may differ more. These results aren't independent: they share the structures that were supplied, the hybrids otherwise start from r²SCAN's structures and spins, from each other's, or from their own with a further hole, and try no other charge, and r²SCAN takes HSE06's band edges. At a charge of 0 the two hybrids ended in different structures. Each tried the other's only where its notes say so, and no value of r²SCAN's comes from either. At a charge of 0 their spins differ, with a net moment of 2 μB in r²SCAN, 0 μB in HSE06 and 2 μB in DD-RSH-CAM.", "formation_energy_from_the_elements_in_mid_gap": {"about": "The guest comes from its element at 0 K, and any atom that it replaces returns to its own, so no compound limits their chemical potentials. The Fermi level is in the middle of HSE06's gap, and each method has its own lowest charge there. The elements have r²SCAN's structures and magnetic orders in each method, but for weak moments and moves worth under 0.05 eV, and any change that r²SCAN found in a larger supercell is added in each, unless the notes on HSE06 say otherwise. Unless it's noted otherwise, the r²SCAN and rev-vdW-DF2 values are VASP's, shifted by our DFT code's difference from it on single points in r²SCAN. The HSE06 value comes from the same code and supercells as its levels, with no dispersion forces. The rev-vdW-DF2 value comes from single points in VASP on r²SCAN's structures and spins, at each charge within 0.5 eV of the lowest in r²SCAN. HSE06's and rev-vdW-DF2's formation energies haven't been checked against measurements. The shift of VASP's values is 0.21 eV downwards.", "r²SCAN": {"program": "VASP, shifted towards our DFT code", "charge": -1, "energy_eV": 8.79}, "HSE06": {"no_value": "It isn't settled in this method."}, "rev-vdW-DF2": {"no_value": "In r²SCAN the state in mid-gap has a localised carrier that this functional isn't expected to hold, so it wasn't run."}}, "explaining_quantities": {"about": "These are for the first supercell, and the charges that came out stable, except those whose energy is only an estimate. Each functional relaxes from the last one's structure, and stops once it's predicted to gain under 8 meV more (16 in r²SCAN, after its first step), so distances may be a few hundredths of an Å off its own minimum, or still the last one's. One k-point can split bonds that should be equal, by as much as 6% for a soft centre in a narrow gap, and so a splitting of that size doesn't show a real distortion. A guest's move off its site may be false too. Orbitals are Kohn–Sham ones at the supercell's one k-point, which misses the band edges, and count from that functional's own valence-band top with no correction for the cell's charge, so they aren't transition levels. The nearest atoms needn't all be bonded.", "host_band_edges_on_r²SCAN's_structure_with_the_mean_potentials_aligned": {"r²SCAN": {"valence_band_top_eV": 0.0, "conduction_band_bottom_eV": 6.6}, "HSE06": {"valence_band_top_eV": -0.89, "conduction_band_bottom_eV": 6.9}}, "host_static_permittivity_in_r²SCAN_principal_values": [4.4, 4.4, 4.6], "r²SCAN": {"moments_and_shares": "within VASP's atomic spheres", "nearest_atoms_of_the_replaced_atom_Å": {"O": [1.61, 1.61, 1.62, 1.62]}, "by_charge": {"+3": {"is_settled": false, "nearest_atoms_Å": {"O": [2.1, 2.21, 2.26, 2.43]}, "guest_off_its_site_Å": 2.25, "largest_move_of_a_host_atom_Å": 2.01, "the_cell's_moment_μB": 1, "moment_on_the_guest_μB": 0.0, "highest_filled_orbital": {"eV": 0.43, "percent_on_the_guest": 2}, "lowest_empty_orbital": {"eV": 1.15, "percent_on_the_guest": 2}}, "+2": {"is_settled": false, "nearest_atoms_Å": {"O": [2.04, 2.18, 2.28, 2.35]}, "guest_off_its_site_Å": 2.1, "largest_move_of_a_host_atom_Å": 2.2, "the_cell's_moment_μB": 0, "highest_filled_orbital": {"eV": 1.39, "percent_on_the_guest": 3}, "lowest_empty_orbital": {"eV": 4.23, "percent_on_the_guest": 2}}, "0": {"is_settled": false, "nearest_atoms_Å": {"O": [2.0, 2.0, 2.15, 2.16]}, "guest_off_its_site_Å": 0.56, "largest_move_of_a_host_atom_Å": 0.77, "the_cell's_moment_μB": 2, "moment_on_the_guest_μB": 0.12, "highest_filled_orbital": {"eV": 0.46, "percent_on_the_guest": 4}, "lowest_empty_orbital": {"eV": 0.95, "percent_on_the_guest": 6}}, "-1": {"nearest_atoms_Å": {"O": [2.03, 2.06, 2.09, 2.39]}, "guest_off_its_site_Å": 0.65, "largest_move_of_a_host_atom_Å": 0.78, "percent_of_the_trapped_carrier_on_the_guest": 1}, "-2": {"nearest_atoms_Å": {"O": [2.1, 2.11, 2.14, 2.14]}, "guest_off_its_site_Å": 0.28, "largest_move_of_a_host_atom_Å": 0.77, "the_cell's_moment_μB": 0, "highest_filled_orbital": {"eV": 1.7, "percent_on_the_guest": 14}, "lowest_empty_orbital": {"eV": 7.13, "percent_on_the_guest": 8}}}}, "HSE06": {"moments_and_shares": "Hirshfeld's and Voronoi's, in our DFT code", "nearest_atoms_of_the_replaced_atom_Å": {"O": [1.61, 1.61, 1.61, 1.61]}, "by_charge": {"+4": {"is_settled": false, "nearest_atoms_Å": {"O": [2.17, 2.19, 2.31, 2.44, 2.45, 2.57]}, "guest_off_its_site_Å": 2.41, "largest_move_of_a_host_atom_Å": 1.67, "the_cell's_moment_μB": 0, "highest_filled_orbital": {"eV": 0.28, "percent_on_the_guest": 0}, "lowest_empty_orbital": {"eV": 6.11, "percent_on_the_guest": 4}}, "+2": {"is_settled": false, "nearest_atoms_Å": {"O": [2.02, 2.18, 2.25, 2.38]}, "guest_off_its_site_Å": 2.1, "largest_move_of_a_host_atom_Å": 2.21, "the_cell's_moment_μB": 0, "highest_filled_orbital": {"eV": 1.39, "percent_on_the_guest": 2}, "lowest_empty_orbital": {"eV": 6.73, "percent_on_the_guest": 12}}, "+1": {"is_settled": false, "nearest_atoms_Å": {"O": [1.96, 1.97, 2.56, 2.69]}, "guest_off_its_site_Å": 1.09, "largest_move_of_a_host_atom_Å": 1.99, "the_cell's_moment_μB": 1, "moment_on_the_guest_μB": 0.01, "highest_filled_orbital": {"eV": 1.63, "percent_on_the_guest": 2}, "lowest_empty_orbital": {"eV": 5.27, "percent_on_the_guest": 1}}, "0": {"is_settled": false, "nearest_atoms_Å": {"O": [1.95, 1.96, 2.65, 2.66]}, "guest_off_its_site_Å": 1.39, "largest_move_of_a_host_atom_Å": 0.89, "the_cell's_moment_μB": 0, "highest_filled_orbital": {"eV": 0.71, "percent_on_the_guest": 5}, "lowest_empty_orbital": {"eV": 6.47, "percent_on_the_guest": 0}}, "-1": {"is_settled": false, "nearest_atoms_Å": {"O": [2.01, 2.01, 2.09, 2.09]}, "guest_off_its_site_Å": 0.37, "largest_move_of_a_host_atom_Å": 0.73, "the_cell's_moment_μB": 1, "moment_on_the_guest_μB": 0.13, "highest_filled_orbital": {"eV": 1.25, "percent_on_the_guest": 10}, "lowest_empty_orbital": {"eV": 2.42, "percent_on_the_guest": 15}}, "-2": {"is_settled": false, "nearest_atoms_Å": {"O": [2.08, 2.08, 2.11, 2.11]}, "guest_off_its_site_Å": 0.27, "largest_move_of_a_host_atom_Å": 0.74, "the_cell's_moment_μB": 0, "highest_filled_orbital": {"eV": 1.76, "percent_on_the_guest": 12}, "lowest_empty_orbital": {"eV": 8.37, "percent_on_the_guest": 3}}}}, "DD-RSH-CAM": {"moments_and_shares": "Hirshfeld's and Voronoi's, in our DFT code", "nearest_atoms_of_the_replaced_atom_Å": {"O": [1.59, 1.59, 1.59, 1.59]}, "by_charge": {"+4": {"is_settled": false, "nearest_atoms_Å": {"O": [2.16, 2.17, 2.28, 2.37, 2.44, 2.53]}, "guest_off_its_site_Å": 2.49, "largest_move_of_a_host_atom_Å": 1.54, "the_cell's_moment_μB": 0, "highest_filled_orbital": {"eV": 0.34, "percent_on_the_guest": 0}, "lowest_empty_orbital": {"eV": 10.23, "percent_on_the_guest": 37}}, "+2": {"is_settled": false, "nearest_atoms_Å": {"O": [2.0, 2.16, 2.25, 2.34]}, "guest_off_its_site_Å": 2.09, "largest_move_of_a_host_atom_Å": 2.27, "the_cell's_moment_μB": 0, "highest_filled_orbital": {"eV": 1.42, "percent_on_the_guest": 2}, "lowest_empty_orbital": {"eV": 10.45, "percent_on_the_guest": 32}}, "+1": {"is_settled": false, "nearest_atoms_Å": {"O": [1.94, 1.95, 2.59, 2.63]}, "guest_off_its_site_Å": 1.1, "largest_move_of_a_host_atom_Å": 2.0, "the_cell's_moment_μB": 1, "moment_on_the_guest_μB": 0.0, "highest_filled_orbital": {"eV": 1.47, "percent_on_the_guest": 2}, "lowest_empty_orbital": {"eV": 9.69, "percent_on_the_guest": 1}}, "0": {"is_settled": false, "nearest_atoms_Å": {"O": [1.95, 1.96, 2.45, 2.46]}, "guest_off_its_site_Å": 1.06, "largest_move_of_a_host_atom_Å": 0.89, "the_cell's_moment_μB": 2, "moment_on_the_guest_μB": 0.01, "highest_filled_orbital": {"eV": 0.97, "percent_on_the_guest": 14}, "lowest_empty_orbital": {"eV": 6.97, "percent_on_the_guest": 1}}, "-1": {"is_settled": false, "nearest_atoms_Å": {"O": [2.01, 2.03, 2.05, 2.39]}, "guest_off_its_site_Å": 0.64, "largest_move_of_a_host_atom_Å": 0.82, "the_cell's_moment_μB": 1, "moment_on_the_guest_μB": 0.01, "highest_filled_orbital": {"eV": 1.72, "percent_on_the_guest": 11}, "lowest_empty_orbital": {"eV": 7.3, "percent_on_the_guest": 1}}, "-2": {"is_settled": false, "nearest_atoms_Å": {"O": [2.07, 2.07, 2.1, 2.1]}, "guest_off_its_site_Å": 0.27, "largest_move_of_a_host_atom_Å": 0.78, "the_cell's_moment_μB": 0, "highest_filled_orbital": {"eV": 1.98, "percent_on_the_guest": 11}, "lowest_empty_orbital": {"eV": 11.54, "percent_on_the_guest": 3}}, "-4": {"is_settled": false, "nearest_atoms_Å": {"O": [2.15, 2.17, 2.17], "Si": [2.47]}, "guest_off_its_site_Å": 0.37, "largest_move_of_a_host_atom_Å": 2.15, "the_cell's_moment_μB": 0, "highest_filled_orbital": {"eV": 5.17, "percent_on_the_guest": 27}, "lowest_empty_orbital": {"eV": 11.6, "percent_on_the_guest": 1}}}}}, "structure": {"host": {"relaxed_in": "r²SCAN", "relaxed_by": "our DFT code", "cell": {"a": 4.92, "c": 5.416}, "sites": [["Si", "3a", 0.4689, 0, "2/3"], ["O", "6c", 0.1439, 0.7308, 0.5489]], "starting_structure": "a measured one from the Crystallography Open Database"}, "defect_in_r²SCAN": {"supercell_vectors_Å": [[-4.92, -8.521, 0.0], [-9.839, 0.0, 0.0], [0.0, 0.0, -10.832]], "the_16_nearest_atoms_from_the_guest_by_charge_Å": {"+3, not settled": [["O", -1.65, -0.93, 0.9], ["O", 1.94, 1.06, 0.1], ["O", -1.18, 0.32, -1.9], ["O", 1.81, -1.13, -1.15], ["O", 0.48, 1.53, 2.14], ["O", 0.52, -1.98, 1.93], ["Si", -1.0, -2.34, 1.4], ["Si", 2.95, -0.12, -0.52], ["Si", 1.7, 2.2, 1.29], ["O", -2.66, 0.09, -1.64], ["Si", -0.68, 1.89, -2.48], ["O", -0.54, 2.92, -1.25], ["O", -2.79, -1.2, -1.27], ["O", 0.78, 1.43, -2.94], ["O", -0.86, -3.28, 0.09], ["Si", -0.81, 1.81, 3.12]], "+2, not settled": [["O", -1.34, -0.55, 1.44], ["O", -1.17, 0.5, -1.77], ["O", 1.93, 1.13, 0.44], ["O", 1.94, -0.98, -0.91], ["Si", -0.81, -2.0, 1.79], ["Si", 3.01, 0.03, -0.17], ["O", -2.67, 0.13, -1.48], ["O", -2.67, -1.16, -0.99], ["O", -0.69, -2.96, 0.46], ["Si", -0.66, 2.06, -2.19], ["O", 0.75, -1.88, 2.32], ["O", 0.64, 1.7, 2.64], ["O", 0.82, 1.66, -2.65], ["O", -0.53, 3.06, -0.93], ["Si", 1.75, 2.27, 1.63], ["Si", 1.87, -2.23, -2.0]], "0, not settled": [["O", -0.62, 1.84, 0.46], ["O", -0.58, -1.86, -0.43], ["O", 1.49, 0.37, -1.51], ["O", 1.5, -0.37, 1.51], ["Si", -0.52, -2.62, -1.84], ["Si", -0.53, 2.61, 1.86], ["Si", 2.03, 1.87, -1.88], ["Si", 2.04, -1.86, 1.9], ["O", -1.42, 1.9, -2.38], ["O", -1.42, -1.9, 2.4], ["O", 2.04, 2.8, -0.55], ["O", 2.06, -2.79, 0.57], ["O", -3.32, 0.75, -1.05], ["O", -3.32, -0.74, 1.08], ["O", 0.97, 2.64, 2.47], ["O", 0.98, -2.66, -2.45]], "-1": [["O", -0.95, -1.52, -0.95], ["O", -0.78, 1.9, 0.08], ["O", 1.67, -0.18, 1.24], ["O", 1.5, 0.53, -1.78], ["O", -1.35, -1.77, 2.0], ["Si", -0.57, 2.68, 1.43], ["Si", 2.1, -1.66, 1.56], ["Si", -0.6, -2.41, -2.18], ["O", 2.06, -2.64, 0.25], ["O", -3.34, -0.62, 0.77], ["O", 0.94, 2.7, 2.05], ["Si", 2.04, 2.02, -2.2], ["O", -1.44, 2.04, 2.67], ["O", -1.47, 2.02, -2.72], ["O", 2.05, 2.96, -0.9], ["Si", -2.83, -2.02, 1.39]], "-2": [["O", -1.18, 1.67, 0.5], ["O", -1.14, -1.71, -0.46], ["O", 1.29, 0.3, -1.68], ["O", 1.3, -0.31, 1.67], ["Si", 1.78, 1.76, -1.93], ["Si", 1.79, -1.77, 1.93], ["Si", -0.87, 2.51, 1.78], ["Si", -0.88, -2.52, -1.77], ["O", 1.78, 2.74, -0.61], ["O", 1.78, -2.77, 0.62], ["O", -1.66, 1.97, -2.35], ["O", -1.66, -1.99, 2.35], ["O", 0.66, 2.57, 2.37], ["O", 0.64, -2.59, -2.38], ["O", -3.6, 0.79, -1.07], ["O", -3.6, -0.8, 1.07]]}}}, "notes": {"on all the methods": ["Charges from +4 to −4 were calculated, in a supercell of 72 atoms whose images lie 9.8 Å apart. There, at one mean-value k-point, away from Γ, VASP relaxed 112 defect structures with PBEsol, and then, with r²SCAN, the best at each charge that the defect held. A relaxation stops, often at its first step in the second functional, once it is predicted to gain under 4 meV more in the first or 8 meV in the second (16 after its first step), and that gain is counted. One that runs out of steps may have up to 50 meV left. The size correction (after Kumagai and Oba) uses a static permittivity of 4.4 to 4.6 by axis. Of the structures in PBEsol, 44 began from random distortions, at charges of +3, +2, +1, 0 and −2, and twelve of these came to no usable end. Where PBEsol left other forms near the best there, the lowest few were relaxed in r²SCAN too. Last, twelve in PBEsol began from the best structure of a nearby charge. That stage, with its finds carried to nearby charges, lowered the first supercell's own state by 0.21 eV at +1. Since the first supercell's size can decide between close structures, one more of them, at a charge of +2, was relaxed in r²SCAN in a larger one too. No clearly lower state came of that. After all that, one more structure was supplied, since other runs of ours suggested a lower state or a further stable charge. At 0 there was one from a separate search of ours for the same defect, in r²SCAN and HSE06, whose moves of the atoms were copied from a wider supercell. That one was relaxed in r²SCAN in the first supercell and, if it was sound there, in the larger one, which decides. At 0 it gave no clearly lower state that is counted in r²SCAN.", "Only the nearest neighbours are listed, so longer bonds may be left out.", "Every value leaves out spin–orbit coupling, which in r²SCAN hardly changes the host's gap.", "The host was relaxed with its symmetry kept. On a coarser k-mesh that both codes took, VASP's gap with the supercell's PAW files differs from our DFT code's in HSE06 by −0.005 eV (−0.1%), and in DD-RSH-CAM by −0.001 eV (+0.0%).", "DD-RSH-CAM's share of exact exchange comes from the electronic permittivity in r²SCAN, and wasn't made self-consistent. Fitted to the screening in the random-phase approximation on r²SCAN's bands, its inverse range is 1.42 Å⁻¹.", "The search can still miss a lower structure. In 91 settled defects of a random sample, twelve further random starting structures at each charge that they held lowered the least energy at some Fermi level by over 0.1 eV in 11, in r²SCAN's first supercell. The median of those falls was 0.4 eV (17% of the gap), and the largest 1.9 eV. Counting unstable charges too, 27 of 424 states fell by over 0.1 eV. This record's values include no such further random structures.", "At a charge of +1, the stage with random starts replaced the search's earlier state, for a gain of under 0.5 eV. That earlier state didn't go on to any larger supercell or hybrid, where it could be the lower. ", "To scale any error here, 0.1 eV is 1.3% of this crystal's gap in HSE06. The tests and other runs of ours that the methods' notes cite mostly used earlier builds of the programs."], "on r²SCAN": ["Aligned by the mean electrostatic potential, HSE06's valence-band top lies 0.89 eV below r²SCAN's, and its conduction-band bottom 0.30 eV above r²SCAN's, whose gap is 6.60 eV with the supercell's settings. Unless it is said below, a deep level stays put while those edges move, so its depth changes by that edge's shift.", "With r²SCAN, VASP also relaxed the states that are stable or nearly so in a larger supercell, of 162 atoms whose images lie 13.8 Å apart, and corrected them likewise. That changed their energies by +0.42 eV at +3, +0.31 eV at +2, +0.06 eV at +1, −0.05 eV at 0, −0.12 eV at −1 with the hole trapped and +0.03 eV at −2. The results include those changes, while the structures are the first cell's. Any other charge takes the change of the nearest one that was repeated without a trapped carrier. Counting from the valence-band top, the first cell alone gave (+3/+2) at 0.43 eV; (+2/−1) unsettled at 1.62 eV; (−1/−2) at 4.14 eV. Not all of that is settled. A still larger cell might move (+3/+2), (+2/0), (−1/−2) and the formation energy by up to as much again, either way.", "At the level (−1/−2) the hole is localised on a single O (one with 1 Cd and 1 Si neighbours). Its energy is taken from the orbital that it empties, in the distorted cell with that orbital filled, since r²SCAN would spread it out, and moves with the valence-band top from r²SCAN to HSE06.", "At a charge of −2, it has 4 O at 2.10 to 2.14 Å, where Si had 4 O at 1.61 Å, and lies 0.3 Å off the site, and 4 O atoms have moved 0.6 to 0.8 Å off their sites. At a charge of 0, with two unpaired electrons and 77% of the atoms' spin on four O, it has 4 O at 2.00 to 2.16 Å, where Si had 4 O at 1.61 Å, and lies 0.6 Å off the site, and 2 O atoms have moved 0.8 Å away from the defect's site. At a charge of +2, it has 4 O at 2.04 to 2.35 Å, where Si had 4 O at 1.61 Å (of which 2 O are now 3.07 Å away), and lies 2.1 Å off the site, and one O atom has moved 2.2 Å off its site, and two O have formed a bond of 1.38 Å. At a charge of +3, with one unpaired electron and 83% of the atoms' spin on three O, it has 4 O at 2.10 to 2.43 Å, where Si had 4 O at 1.61 Å (of which 2 O are now 3.12 to 3.30 Å away), and lies 2.2 Å off the site, and one O atom has moved 2.0 Å off its site, and two O have formed a bond of 1.34 Å. At a charge of −1 the defect has the localised hole. 88% of its orbital is on one O. The O's bond to Si, of 1.56 Å, lengthens by 0.09 Å, and its bond to Cd, of 2.14 Å, lengthens by 0.25 Å. The angle between those two bonds opens from 116° to 127°.", "At a charge of −1 the defect can capture an electron from the conduction-band bottom, which frees 3.50 eV. The atoms then move, by 5.4 amu^½ Å in mass-weighted distance, and give 1.52 eV to phonons, so the emission peaks at 1.99 eV. That relaxation includes its change of −0.02 eV from the first supercell to the larger one in r²SCAN, since that cell changed the two charges' energies unequally. Of the first supercell's 1.54 eV, 0.45 eV is the correction for the cell's size, mostly for the ions' polarisation beyond it. The motion and its forces are only those within the cell. By the forces that set off that motion, the phonons' mean energy is 81 meV. That makes the band 0.82 eV wide at half its height in the cold, and 0.86 eV at 300 K. The two states' parabolas cross 0.65 eV up, which is the classical barrier to capture without light. Any error in HSE06's gap passes into these energies. Stiff modes rule the phonons' mean energy, and far softer ones the atoms' motion, so that Huang–Rhys factor can't be trusted. In our tests of an earlier version of this method in GaN, emission peaks were 0.15 to 0.9 eV too low, or 4 to 26% of its gap.", "At a charge of +4 and 0 at least one starting structure didn't settle, or moved atoms too far out for this cell, and is left out. The spin isn't settled, since in the first supercell, with no unpaired electrons the charge of 0 lies only about 0.15 eV higher than with two.", "At a charge of +3 the last hole lies on the host, is repelled by the defect, and is bound by less than the valence-band top moves from r²SCAN to HSE06, so that charge isn't counted. At a charge of 0 the second hole comes out 2.79 eV less deep than the first, but from plain r²SCAN, which tends to spread such carriers. So that charge may well lie lower, and its energy and levels aren't settled. By this method a hole also traps itself in the perfect crystal, by 0.68 eV, so no more than the rest of its depth binds it to the defect. Whether a charge more positive than 0 is stable isn't known, since that turns on an energy that this method can't give.", "These numbers aren't settled, and are only for information. With the Fermi level at the valence-band top, the formation energy came out at 3.91 eV at a charge of +4, 2.74 eV at +3, 3.05 eV at +2, 4.65 eV at +1 and 5.99 eV at 0. Counted from the valence-band top, the runs put the level (+3/+2) at 0.31 eV, the level (+2/0) at 1.47 eV and the level (0/−1) at 1.50 eV.", "With the Fermi level at the valence-band top, the formation energy is 20.78 eV at a charge of −3 and 28.41 eV at −4. By these runs those charges are never stable, and in a larger cell the defect may not keep them.", "O₂ is taken as no richer than at 1000 K and 1 bar, and all else is at 0 K. With the Fermi level less than 1.90 eV below the conduction-band bottom its energy is below zero, so it would form until it had pushed the Fermi level back.", "The supercell's shape and volume were held, and the strain around this Cd reaches its images, so the formation energies may be too high or too low.", "The size correction reaches 1.7 eV in the first supercell, so the energy at a charge of −2 is less sure. HSE06 often makes so wide a gap too narrow, by a few tenths of an eV or, in the widest, by over 2 eV, so levels may lie further from one edge or both than is given, and one just inside the true gap may be missed. The edges' error also passes into the formation energies of charged states, and of those with a shallow or localised carrier.", "The chemical potentials rest on energies at 0 K in r²SCAN, by our DFT code, of the elements, the host and any competing phases, each relaxed within its symmetry and searched for lower magnetic states in small cells. Those phases were picked from lists of known and predicted crystals by earlier calculations and learned potentials' estimates, so one may have been missed. Unmeasured cells that seem to be only the host with a little of the guest weren't counted.", "Between the charges +3 and +2 this Cd's Bader charge changes by only 0.05 e, so the carriers that make that difference probably lie mostly on the host's atoms.", "Between the charges +2 and 0 this Cd's Bader charge changes by only 0.10 e, so the carriers that make that difference probably lie mostly on the host's atoms.", "Between the charges 0 and −2 this Cd's Bader charge changes by only 0.12 e, so the carriers that make that difference probably lie mostly on the host's atoms.", "At a charge of +2 and +3 it has moved so far that it is really an interstitial beside a vacancy.", "This Cd has no valence electron left to give once the defect's charge is −2, so at +2 the further holes are on the host's atoms."], "on HSE06": ["Our DFT code then relaxed the perfect cell and 14 of the defect's structures in HSE06, on the same lattice. The perfect cell's atoms moved by up to 0.02 Å, which gained 0.04 eV, and the defect's structures were given the same moves beforehand. The valence-band top and the gap of 7.82 eV are HSE06's by our DFT code for the crystal's own cell, whose atoms were relaxed likewise, but on a k-mesh and with its symmetry kept. That widened the gap by 0.03 eV.", "The study in r²SCAN has these doubts. At a charge of +3 the last hole lies on the host, is repelled by the defect, and is bound by less than the valence-band top moves from r²SCAN to HSE06, so that charge isn't counted. At a charge of 0 the second hole comes out 2.79 eV less deep than the first, but from plain r²SCAN, which tends to spread such carriers. So that charge may well lie lower, and its energy and levels aren't settled. By this method a hole also traps itself in the perfect crystal, by 0.68 eV, so no more than the rest of its depth binds it to the defect. Whether a charge more positive than 0 is stable isn't known, since that turns on an energy that this method can't give. The hybrid started only from what was supplied, and from that study's structures and what those became in the other hybrid, so a level beside a charge of 0 isn't settled here either.", "A charge of +4 isn't counted, since in r²SCAN the last carrier at +3 lies on the host, and is repelled by the defect.", "At each structure's end our DFT code searched for a lower electronic state, with the net spin free. The atoms were held in that search, so it can miss a state that is lower only once they have moved. For the states that count it found none more than 0.03 eV lower.", "At a charge of +4 the defect was also relaxed from the structure and spin that it first had in DD-RSH-CAM, which gave no clearly lower state that it holds tightly. At a charge of +2 the defect was also relaxed from the structure and spin that it first had in DD-RSH-CAM, which gave no clearly lower state that it holds tightly. Last, this hybrid relaxed the defect straight from each supplied structure. At 0 that gave no clearly lower state that is counted.", "With r²SCAN, VASP also relaxed the states that are stable or nearly so in a larger supercell, of 162 atoms whose images lie 13.8 Å apart, and corrected them likewise. That changed their energies by +0.42 eV at +3, +0.31 eV at +2, +0.06 eV at +1, −0.05 eV at 0, −0.12 eV at −1 and +0.03 eV at −2. HSE06 wasn't run in that cell, and its energies at those charges are given the same changes. A still larger cell might move a level by up to as much again, either way. Any other charge takes the change of the nearest one that was repeated without a trapped carrier. Where its own hole is spread and not trapped, that state takes the change of the one without it.", "As the Fermi level rises through the gap, the defect's charge seems to go from +4 to +2, then +1, then 0, then −1, then −2. (+4/+2) isn't settled, and came out 0.70 eV above the valence-band top and 7.13 eV below the conduction-band bottom. It takes more than one electron at once (negative U), and there the charge +3 lies 0.67 eV higher. (+2/+1) isn't settled, and came out 1.50 eV above the valence-band top and 6.32 eV below the conduction-band bottom. (+1/0) isn't settled, and came out 1.72 eV above the valence-band top and 6.10 eV below the conduction-band bottom. (0/−1) isn't settled, and came out 2.41 eV above the valence-band top and 5.41 eV below the conduction-band bottom. (−1/−2) lies 3.23 eV above the valence-band top and 4.60 eV below the conduction-band bottom.", "Counting from the valence-band top, the study from r²SCAN's energies, in HSE06's gap of 7.79 eV on r²SCAN's structure, has (+3/+2) at 0.31 eV; (+2/0) at 1.47 eV; (0/−1) unsettled at 1.50 eV; (−1/−2) at 4.29 eV. That study's energy at a charge of −1 isn't plain r²SCAN's, whose self-interaction tends to spread a carrier. The trapped hole's energy is taken from its orbital, as calculated in the same structure without that carrier. Not all of that study's levels are settled.", "At a charge of −2, it has 4 O at 2.08 to 2.11 Å, where Si had 4 O at 1.61 Å, and lies 0.3 Å off the site, and 4 O atoms have moved 0.6 to 0.7 Å off their sites. At a charge of −1, with one unpaired electron and 89% of the atoms' spin on four O and one Cd, it has 4 O at 2.01 to 2.09 Å, where Si had 4 O at 1.61 Å, and lies 0.4 Å off the site, and 2 O atoms have moved 0.7 Å away from the defect's site. At a charge of 0, it has 2 O at 1.96 Å, where Si had 4 O at 1.61 Å (of which 2 O are now 2.65 to 2.77 Å away), and lies 1.4 Å off the site, and 4 O atoms have moved 0.7 to 0.9 Å off their sites, and two O have formed a bond of 1.47 Å. At a charge of +1, with one unpaired electron and 68% of the atoms' spin on one O, it has 2 O at 1.97 Å, where Si had 4 O at 1.61 Å (of which 2 O are now 2.56 to 2.69 Å away), and lies 1.1 Å off the site, and one O atom has moved 2.0 Å off its site, and two O have formed a bond of 1.32 Å. At a charge of +2, it has 4 O at 2.02 to 2.38 Å, where Si had 4 O at 1.61 Å (of which 2 O are now 3.03 to 3.07 Å away), and lies 2.1 Å off the site, and one O atom has moved 2.2 Å off its site, and two O have formed a bond of 1.36 Å.", "The defect's own relaxation in HSE06 gained 2.44 eV at +4, 0.08 eV at +3, 0.08 eV at +2, 0.07 eV at +1, 0.02 eV at 0, 0.03 eV at −1, 0.03 eV at −2, 0.04 eV at −3 and 0.04 eV at −4. With self-interaction taken out, the study in r²SCAN traps a hole 4.29 eV from the valence-band top, at a charge of −1. Methods can differ by half an eV or more on such a carrier, even on one structure.", "At a charge of −1 the defect can capture an electron from the conduction-band bottom, which frees 4.60 eV. The atoms then move, by 3.1 amu^½ Å in mass-weighted distance, and give 0.93 eV to phonons, so the emission peaks at 3.67 eV. Of that relaxation, 0.44 eV is the correction for the cell's size, mostly for the ions' polarisation beyond it. The motion and its forces are only those within the cell. By the forces that set off that motion, the phonons' mean energy is 98 meV. That makes the band 0.71 eV wide at half its height in the cold, and 0.73 eV at 300 K. The two states' parabolas cross 3.6 eV up, which is the classical barrier to capture without light. Any error in HSE06's gap passes into these energies. Stiff modes rule the phonons' mean energy, and far softer ones the atoms' motion, so that Huang–Rhys factor can't be trusted. This hybrid's light, as it's calculated here, wasn't checked against measurement.", "At a charge of +4 and 0 at least one starting structure didn't settle, or moved atoms too far out for this cell, and is left out.", "HSE06 often makes so wide a gap too narrow, by a few tenths of an eV or, in the widest, by over 2 eV, so levels may lie further from one edge or both than is given, and one just inside the true gap may be missed.", "The search can miss holes that are trapped on separate anions, and the hybrid was given a further start for them only where its notes say so, on one choice of atoms. So a state with several holes may lie lower than any here, by some tenths of an eV or more, which would move or add levels on the valence band's side.", "At a charge of +2, some of the holes are in a bond between the host's own O atoms. In HSE06 the lowest such bond that we found in the perfect crystal, calculated likewise, has its own level (+2/0) 0.93 eV below the valence-band top. The perfect crystal wasn't tried with several such bonds, which may attract each other, so a level at which a second one forms may still be the host's.", "At a charge of +2 it has moved so far that it is really an interstitial beside a vacancy.", "This Cd has no valence electron left to give once the defect's charge is −2, so at 0 and +2 the further holes are on the host's atoms."], "on DD-RSH-CAM": ["Our DFT code then relaxed the perfect cell and 17 of the defect's structures in DD-RSH-CAM, on the same lattice. The perfect cell's atoms moved by up to 0.10 Å, which gained 1.10 eV, and the defect's structures were given the same moves beforehand. The valence-band top and the gap of 10.96 eV are DD-RSH-CAM's by our DFT code for the crystal's own cell, whose atoms were relaxed likewise, but on a k-mesh and with its symmetry kept. That widened the gap by 0.13 eV. DD-RSH-CAM's share of exact exchange falls from 100% at short range to 42% at long range, which is the inverse of the crystal's electronic permittivity, and is half way between at 0.3 Å.", "The study in r²SCAN has these doubts. At a charge of +3 the last hole lies on the host, is repelled by the defect, and is bound by less than the valence-band top moves from r²SCAN to HSE06, so that charge isn't counted. At a charge of 0 the second hole comes out 2.79 eV less deep than the first, but from plain r²SCAN, which tends to spread such carriers. So that charge may well lie lower, and its energy and levels aren't settled. By this method a hole also traps itself in the perfect crystal, by 0.68 eV, so no more than the rest of its depth binds it to the defect. Whether a charge more positive than 0 is stable isn't known, since that turns on an energy that this method can't give. But for a further hole, the hybrid started only from what was supplied, and from that study's structures and what those became in the other hybrid, so a level beside a charge of 0 isn't settled here either.", "A charge of +4 isn't counted, since in r²SCAN the last carrier at +3 lies on the host, and is repelled by the defect.", "At each structure's end our DFT code searched for a lower electronic state, with the net spin free. The atoms were held in that search, so it can miss a state that is lower only once they have moved. For the states that count it found none more than 0.03 eV lower.", "At a charge of +4 the defect was also relaxed from the structure and spin that it first had in HSE06, which gave no clearly lower state that it holds tightly. At a charge of +2 the defect was also relaxed from the structure and spin that it first had in HSE06, which gave no clearly lower state that it holds tightly. At a charge of 0 the defect was also relaxed from the structure and spin that it first had in HSE06, which gave no clearly lower state that it holds tightly. At a charge of −1 the defect was also relaxed from the structure and spin that it first had in HSE06, which gave no clearly lower state that it holds tightly. At a charge of +1 the defect was also relaxed from this hybrid's state at a charge of 0, with a further hole put on another O nearby, which gave no clearly lower state with that hole trapped. Last, this hybrid relaxed the defect straight from each supplied structure. At 0 that gave no clearly lower state that is counted.", "With r²SCAN, VASP also relaxed the states that are stable or nearly so in a larger supercell, of 162 atoms whose images lie 13.8 Å apart, and corrected them likewise. That changed their energies by +0.42 eV at +3, +0.31 eV at +2, +0.06 eV at +1, −0.05 eV at 0, −0.12 eV at −1 and +0.03 eV at −2. DD-RSH-CAM wasn't run in that cell, and its energies at those charges are given the same changes. A still larger cell might move a level by up to as much again, either way. Any other charge takes the change of the nearest one that was repeated without a trapped carrier. Where its own hole is spread and not trapped, that state takes the change of the one without it.", "As the Fermi level rises through the gap, the defect's charge seems to go from +4 to +2, then +1, then 0, then −1, then −2, then −4. (+4/+2) isn't settled, and came out 2.71 eV above the valence-band top and 8.25 eV below the conduction-band bottom. It takes more than one electron at once (negative U), and there the charge +3 lies 0.51 eV higher. (+2/+1) isn't settled, and came out 3.41 eV above the valence-band top and 7.56 eV below the conduction-band bottom. (+1/0) isn't settled, and came out 3.53 eV above the valence-band top and 7.43 eV below the conduction-band bottom. (0/−1) isn't settled, and came out 4.55 eV above the valence-band top and 6.42 eV below the conduction-band bottom. (−1/−2) lies 5.57 eV above the valence-band top and 5.39 eV below the conduction-band bottom. (−2/−4) lies 10.79 eV above the valence-band top and 0.17 eV below the conduction-band bottom. It takes more than one electron at once (negative U), and there the charge −3 lies 0.77 eV higher.", "Counting from the valence-band top, the study from r²SCAN's energies, in HSE06's gap of 7.8 eV, has (+3/+2) at 0.31 eV; (+2/0) at 1.47 eV; (0/−1) unsettled at 1.50 eV; (−1/−2) at 4.29 eV. That puts (+3/+2) 7.48 eV, (+2/0) 6.32 eV and (−1/−2) 3.50 eV below HSE06's conduction-band bottom. That study's energy at a charge of −1 isn't plain r²SCAN's, whose self-interaction tends to spread a carrier. The trapped hole's energy is taken from its orbital, as calculated in the same structure without that carrier. Not all of that study's levels are settled.", "At a charge of −2, it has 4 O at 2.07 to 2.10 Å, where Si had 4 O at 1.59 Å, and lies 0.3 Å off the site, and 4 O atoms have moved 0.6 to 0.8 Å off their sites. At a charge of −1, with one unpaired electron and 90% of the atoms' spin on one O, it has 4 O at 2.01 to 2.39 Å, where Si had 4 O at 1.59 Å, and lies 0.6 Å off the site, and 2 O atoms have moved 0.8 Å away from the defect's site. At a charge of 0, with two unpaired electrons and 90% of the atoms' spin on two O, it has 2 O at 1.95 Å, where Si had 4 O at 1.59 Å (of which 2 O are now 2.45 Å away), and lies 1.1 Å off the site, and 2 O atoms have moved 0.9 Å away from the defect's site. At a charge of −4, it has 3 O at 2.16 Å and 1 Si at 2.47 Å, where Si had 4 O at 1.59 Å (of which 1 O is now 3.14 Å away), and lies 0.4 Å off the site, and one O atom has moved 2.2 Å away from the defect's site. At a charge of +1, with one unpaired electron and 76% of the atoms' spin on one O, it has 2 O at 1.94 Å, where Si had 4 O at 1.59 Å (of which 2 O are now 2.59 to 2.63 Å away), and lies 1.1 Å off the site, and one O atom has moved 2.0 Å off its site, and two O have formed a bond of 1.30 Å.", "The defect's own relaxation in DD-RSH-CAM gained 4.31 eV at +4, 1.28 eV at +3, 0.85 eV at +2, 0.52 eV at +1, 0.96 eV at 0, 0.19 eV at −1, 0.19 eV at −2, 0.38 eV at −3 and 0.73 eV at −4. With self-interaction taken out, the study in r²SCAN traps a hole 4.29 eV from the valence-band top, at a charge of −1. Methods can differ by half an eV or more on such a carrier, even on one structure.", "At a charge of −1 the defect can capture an electron from the conduction-band bottom, which frees 5.39 eV. The atoms then move, by 5.3 amu^½ Å in mass-weighted distance, and give 1.82 eV to phonons, so the emission peaks at 3.57 eV. Of that relaxation, 0.45 eV is the correction for the cell's size, mostly for the ions' polarisation beyond it. The motion and its forces are only those within the cell. By the forces that set off that motion, the phonons' mean energy is 87 meV. That makes the band 0.94 eV wide at half its height in the cold, and 0.97 eV at 300 K. The two states' parabolas cross 1.8 eV up, which is the classical barrier to capture without light. Any error in DD-RSH-CAM's gap passes into these energies. Stiff modes rule the phonons' mean energy, and far softer ones the atoms' motion, so that Huang–Rhys factor can't be trusted. This hybrid's light, as it's calculated here, wasn't checked against measurement.", "At a charge of +4 and 0 at least one starting structure didn't settle, or moved atoms too far out for this cell, and is left out. At a charge of −4 even the tetrahedra far from the defect turn, though they keep their bonds, so the energy there depends more than usual on the cell's size. That near the conduction-band bottom, and at so high a charge, (−2/−4) may not lie in the gap at all, given the error of the correction for the cell's size.", "In our tests on oxides of Zn, Cd or main-group metals, DD-RSH-CAM's gap was usually wider than the measured one, in nine of them by 0.7 eV on average. So this gap may be too wide, and levels may lie nearer one edge or both than is given.", "The search can miss holes that are trapped on separate anions, and the hybrid was given a further start for them only where its notes say so, on one choice of atoms. So a state with several holes may lie lower than any here, by some tenths of an eV or more, which would move or add levels on the valence band's side.", "At a charge of +2, some of the holes are in a bond between the host's own O atoms. We have no sound result for such a bond in the perfect crystal, which may form it as readily, so a level at which it forms may be the host's rather than the guest's.", "A further hole began with its spin parallel to the others. "]}, "run_times": ["HSE06 single point, with a search for lower states, in our DFT code (72 atoms): 142 s on 8 vCPUs (AMD EPYC).", "HSE06 relaxation, with a search for lower states, in our DFT code, 5 runs (72 atoms): 133 to 854 s each on 8 vCPUs (AMD EPYC, Intel Xeon).", "HSE06 band edges of the host in our DFT code (9 atoms): 10 s on 16 vCPUs (AMD EPYC).", "HSE06 relaxation of the host's own cell in our DFT code (9 atoms): 19 s on 8 vCPUs (AMD EPYC).", "HSE06 band edges of the host in our DFT code (9 atoms): 29 s on 8 vCPUs (Intel Xeon).", "HSE06 relaxation, with a search for lower states, in our DFT code, 11 runs (72 atoms): 12 to 47 s each on one H200.", "DD-RSH-CAM single point, with a search for lower states, in our DFT code, 2 runs (72 atoms): 119 to 212 s each on 8 vCPUs (AMD EPYC).", "DD-RSH-CAM relaxation, with a search for lower states, in our DFT code, 8 runs (72 atoms): 233 to 2,654 s each on 8 vCPUs (AMD EPYC, Intel Xeon).", "DD-RSH-CAM band edges of the host in our DFT code (9 atoms): 22 s on 16 vCPUs (AMD EPYC).", "DD-RSH-CAM relaxation of the host's own cell in our DFT code (9 atoms): 56 s on 8 vCPUs (AMD EPYC).", "DD-RSH-CAM band edges of the host in our DFT code (9 atoms): 30 s on 8 vCPUs (AMD EPYC).", "DD-RSH-CAM relaxation, with a search for lower states, in our DFT code, 11 runs (72 atoms): 19 to 117 s each on one H200.", "HSE06 single point, with a search for lower states, in our DFT code (72 atoms): 18 s on one H200.", "HSE06 single point of a reference in our DFT code, 2 runs (2 atoms): 11 to 36 s each on 8 vCPUs (AMD EPYC).", "r²SCAN single point, with a search for lower states, in our DFT code, 6 runs (72 atoms): 26 to 98 s each on 8 vCPUs (AMD EPYC).", "r²SCAN single point of a reference in our DFT code, 2 runs (2 atoms): 3 s each on 8 vCPUs (AMD EPYC).", "G₀W₀ of the host in our DFT code (9 atoms): 6 s on 16 vCPUs (AMD EPYC).", "G₀W₀ of a doped supercell in our DFT code (72 atoms): 33 s on 16 vCPUs (AMD EPYC)."]}